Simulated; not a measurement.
{"material": "amorphous Al₃₄Hf₃₄Y₃₂ oxynitride with 32% N", "family": "amorphous high-κ oxides", "design": {"base": "Al", "second": "Y", "second_percent": 32, "third": "Hf", "third_percent": 34, "fourth": null, "fourth_percent": 0, "nitrogen": 32}, "nominal_atomic_percent": {"Al": 13.94, "Hf": 13.94, "N": 18.88, "O": 40.13, "Y": 13.12}, "method": "One cell of this glass, which learned potentials quenched from the melt and DFT then relaxed. One cell's values scatter about the glass's. Springs kept the hot anions from pairing. So fast a quench leaves more disorder than a real glass has, and the composition may really crystallise or unmix. VASP then calculated the cells in r²SCAN+rVV10 at one k-point, without spin. A cell counts as relaxed if no force is over 0.15 eV/Å. A learned potential proposes how the ions follow a strain or a field, and directions in which it slides are pinned. That can leave one cell's modulus a fifth too high. The moduli are Voigt's averages, an upper bound. Neighbours are counted within 1.32 times the cation's usual distance to its three nearest anions, and their means are over the cations. The mean bond length averages each kind of bond's median. The formation energy is from the elements' crystals and molecules, whose runs had their own cutoff and k-meshes, with no correction. The electrons' responses are plain r²SCAN's. The spectrum is of independent electrons on a finer mesh, with the empty bands raised by HSE06's shift. Tauc's line is fitted where α is 30,000 to 200,000 per cm, and no gap is given where it ends well below the cells' lowest transitions. The index is at 633 nm, from ε∞ in a finite field, with that spectrum's dispersion.", "check_against_measurements": {"summary": "Against measurements on dense films and bulk glasses of oxides and oxynitrides, this method's mean error, and its root-mean-square error in a change, were: density 1% low and 5% (45 cases); Young's modulus 18% low and 21% (29 cases); index 1% high and 3% (34 cases); dielectric constant κ 3% low and 37% (76 cases); Tauc gap 13% low and 23% (31 cases, and 1 with no value). Over amorphous materials of all sorts, they were 1% high and 2% for 50 bond lengths, and 1% high and 13% for 53 coordination numbers. No formation energy or thermal conductivity was compared.", "properties": {"density": {"bar": "met", "least_change_taken_as_resolved": "12%"}, "Young's modulus": {"bar": "missed, with an error in a change of 21% (23% among films), against a bar of 11% and 64% for predicting no change", "least_change_taken_as_resolved": "26%"}, "refractive index": {"bar": "missed, with an error in a change of 4.1% among films, against a bar of 3.5% and 19% for predicting no change", "least_change_taken_as_resolved": "7%"}, "dielectric constant κ": {"bar": "missed, with an error in a change of 37% (45% among films), against a bar of 15% and 90% for predicting no change", "least_change_taken_as_resolved": "57%"}, "Tauc gap": {"bar": "missed, with an error in a change of 23%, against a bar of 9% and 39% for predicting no change", "least_change_taken_as_resolved": "26%"}, "mean bond length": {"bar": "missed, with an error in a change of 2.7% among films, against a bar of 2% and 22% for predicting no change", "least_change_taken_as_resolved": "4%"}, "mean coordination number": {"bar": "missed, with an error in a change of 13% (15% among films), against a bar of 10% and 69% for predicting no change", "least_change_taken_as_resolved": "17%"}}}, "atoms_in_the_cell": {"Al": 13, "Hf": 14, "N": 18, "O": 40, "Y": 13}, "density_g_per_cm3": 6.322, "youngs_modulus_gpa": 126.227, "mean_coordination": 5.35, "mean_bond_length_angstrom": 2.121, "formation_energy_ev_per_atom": -2.911, "bulk_modulus_gpa": 113.731, "shear_modulus_gpa": 47.994, "failures": [], "structure_from_the_learned_potential": {"cubic_cell_side_angstrom": 10.88, "positions_angstrom": {"Al": [[2.949, 0.651, 8.191], [10.5, 2.646, 3.668], [8.102, 3.351, 10.517], [1.372, 5.21, 0.518], [5.475, 9.746, 4.828], [6.463, 3.936, 5.385], [3.98, 2.351, 6.301], [5.447, 0.024, 7.538], [7.641, 3.438, 2.505], [10.6, 4.812, 9.257], [5.445, 0.855, 2.269], [1.049, 8.39, 1.064], [1.54, 10.238, 9.821]], "Hf": [[8.922, 3.313, 6.994], [0.411, 0.581, 6.614], [3.463, 7.171, 9.257], [9.508, 7.055, 0.578], [3.503, 5.791, 6.172], [4.893, 6.875, 3.625], [5.285, 1.394, 10.002], [7.319, 8.816, 2.814], [2.417, 0.134, 3.84], [1.441, 3.365, 6.328], [1.398, 5.753, 3.367], [9.265, 5.63, 4.362], [2.624, 9.176, 6.388], [10.558, 1.996, 9.579]], "N": [[6.241, 10.57, 3.412], [3.917, 9.899, 7.641], [0.542, 0.574, 10.759], [2.372, 1.484, 5.606], [8.923, 9.981, 3.107], [0.569, 6.585, 1.504], [3.69, 9.661, 4.685], [1.103, 10.029, 7.958], [4.534, 1.65, 7.883], [9.102, 3.739, 9.001], [6.64, 0.144, 8.89], [5.592, 0.041, 0.64], [3.602, 1.238, 2.536], [9.91, 6.479, 9.592], [3.368, 4.008, 7.06], [0.65, 3.692, 10.532], [2.038, 8.542, 10.381], [1.443, 1.943, 8.104]], "O": [[7.013, 4.556, 6.987], [0.141, 6.762, 4.508], [6.926, 5.846, 9.566], [0.565, 4.55, 7.695], [10.591, 4.398, 3.405], [2.287, 4.427, 1.889], [5.176, 5.404, 5.097], [2.215, 4.411, 4.718], [6.154, 2.507, 2.433], [5.156, 5.322, 2.399], [6.447, 3.019, 10.051], [5.19, 8.024, 2.018], [4.62, 6.484, 7.67], [1.844, 9.51, 2.213], [8.559, 7.286, 3.578], [10.517, 2.589, 5.502], [3.732, 2.719, 10.626], [1.818, 5.896, 9.741], [6.479, 10.449, 6.15], [10.238, 8.878, 0.649], [4.887, 8.11, 10.307], [6.219, 8.116, 4.538], [9.481, 10.745, 5.75], [8.963, 1.833, 0.101], [2.998, 6.795, 4.214], [7.593, 2.461, 5.81], [5.087, 2.814, 5.032], [7.567, 4.458, 3.985], [9.656, 8.094, 6.803], [9.644, 1.302, 7.839], [3.124, 0.24, 9.995], [7.634, 7.828, 0.956], [2.235, 7.288, 7.16], [8.907, 2.214, 2.995], [1.035, 9.996, 5.18], [9.286, 5.197, 6.254], [8.059, 8.54, 8.839], [0.641, 1.472, 2.839], [4.24, 5.487, 10.113], [8.009, 4.437, 1.086]], "Y": [[5.894, 6.23, 0.538], [2.071, 1.948, 0.943], [6.694, 9.32, 10.27], [5.586, 4.488, 8.592], [8.339, 10.248, 7.596], [0.353, 7.801, 8.301], [9.888, 0.36, 1.518], [3.81, 9.519, 0.923], [8.197, 6.537, 7.983], [7.889, 0.738, 4.444], [2.566, 3.783, 9.171], [10.067, 8.826, 4.707], [4.155, 3.475, 3.108]]}}, "structure_relaxed_by_dft": {"cubic_cell_side_angstrom": 10.876, "positions_angstrom": {"Al": [[2.945, 0.67, 8.19], [10.499, 2.641, 3.679], [8.101, 3.367, 10.512], [1.352, 5.204, 0.53], [5.475, 9.736, 4.816], [6.473, 3.938, 5.377], [3.976, 2.355, 6.297], [5.443, 0.041, 7.532], [7.65, 3.444, 2.504], [10.589, 4.799, 9.273], [5.45, 0.855, 2.263], [1.033, 8.388, 1.064], [1.535, 10.222, 9.815]], "Hf": [[8.92, 3.314, 6.99], [0.414, 0.589, 6.591], [3.441, 7.166, 9.244], [9.486, 7.031, 0.613], [3.511, 5.798, 6.167], [4.906, 6.863, 3.637], [5.291, 1.4, 10.006], [7.306, 8.812, 2.781], [2.422, 0.112, 3.826], [1.44, 3.386, 6.357], [1.399, 5.736, 3.374], [9.271, 5.64, 4.351], [2.624, 9.187, 6.403], [10.554, 1.986, 9.573]], "N": [[6.224, 10.556, 3.398], [3.916, 9.913, 7.662], [0.53, 0.561, 10.75], [2.371, 1.46, 5.641], [8.909, 9.982, 3.093], [0.568, 6.584, 1.519], [3.687, 9.628, 4.684], [1.101, 10.031, 7.957], [4.54, 1.669, 7.894], [9.089, 3.747, 8.994], [6.645, 0.156, 8.876], [5.606, 0.022, 0.633], [3.609, 1.221, 2.532], [9.904, 6.461, 9.624], [3.38, 4.017, 7.074], [0.643, 3.679, 10.545], [2.035, 8.535, 10.379], [1.433, 1.968, 8.106]], "O": [[7.015, 4.539, 6.989], [0.14, 6.763, 4.501], [6.916, 5.85, 9.559], [0.555, 4.571, 7.703], [10.586, 4.39, 3.414], [2.282, 4.426, 1.894], [5.196, 5.405, 5.112], [2.224, 4.392, 4.725], [6.169, 2.498, 2.434], [5.157, 5.315, 2.405], [6.439, 3.034, 10.066], [5.172, 8.013, 2.022], [4.632, 6.496, 7.66], [1.833, 9.519, 2.21], [8.564, 7.267, 3.489], [10.534, 2.59, 5.51], [3.738, 2.722, 10.642], [1.818, 5.893, 9.761], [6.463, 10.446, 6.142], [10.222, 8.859, 0.644], [4.867, 8.099, 10.299], [6.244, 8.115, 4.526], [9.485, 10.746, 5.731], [8.948, 1.843, 0.1], [3.004, 6.777, 4.215], [7.595, 2.459, 5.8], [5.082, 2.827, 5.033], [7.574, 4.456, 3.984], [9.662, 8.076, 6.776], [9.637, 1.316, 7.823], [3.108, 0.256, 10.001], [7.611, 7.834, 0.929], [2.252, 7.297, 7.188], [8.912, 2.218, 2.996], [1.042, 9.999, 5.176], [9.281, 5.197, 6.239], [8.096, 8.541, 8.827], [0.652, 1.466, 2.858], [4.233, 5.479, 10.088], [8.026, 4.454, 1.091]], "Y": [[5.872, 6.222, 0.527], [2.068, 1.937, 0.942], [6.687, 9.3, 10.228], [5.572, 4.482, 8.577], [8.34, 10.255, 7.577], [0.328, 7.783, 8.308], [9.876, 0.372, 1.516], [3.809, 9.513, 0.916], [8.194, 6.518, 7.983], [7.873, 0.741, 4.428], [2.572, 3.794, 9.197], [10.076, 8.829, 4.685], [4.146, 3.475, 3.102]]}}, "run_times": ["melt and quench on the learned potential PET-MAD-S 1.6 (with VASP's single points, to correct its pressure), 6 runs (98 to 100 atoms): 5,736 to 8,109 s each on 4 vCPUs (AMD EPYC, Intel Xeon).", "r²SCAN+rVV10 relaxation in VASP, 6 runs (98 to 100 atoms): 288 to 606 s each on 16 vCPUs (AMD EPYC, Intel Xeon).", "r²SCAN response to a field in VASP, 4 runs (100 atoms): 1,252 to 1,715 s each on 16 vCPUs (AMD EPYC).", "r²SCAN+rVV10 force constants in VASP, 4 runs (100 atoms): 467 to 869 s each on 16 vCPUs (AMD EPYC, Intel Xeon).", "r²SCAN+rVV10 elastic constants in VASP, 6 runs (98 to 100 atoms): 808 to 1,021 s each on 16 vCPUs (AMD EPYC, Intel Xeon).", "HSE06 levels in VASP, 4 runs (100 atoms): 257 to 301 s each on 16 vCPUs (AMD EPYC).", "r²SCAN optical spectrum in VASP, 4 runs (100 atoms): 788 to 838 s each on 16 vCPUs (AMD EPYC)."]}